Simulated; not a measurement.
{"formula": "BiScV2O8", "space_group": "P-3m1", "property": "band gap", "method": {"name": "HSE06, without phonons or spin–orbit coupling, but for the values that name the coupling", "program": "dft", "known_error": "In our tests on 25 oxides of early transition metals to which it gave 2 to 4 eV, HSE06 missed the measured gap, mostly an edge of absorption, by 0.4 eV on average, and was usually too wide."}, "notes": ["The change that spin–orbit coupling makes to the gap is from HSE06 made self-consistent with it."], "structure": {"cell": {"a": 5.624, "c": 6.443}, "sites": [["Bi", "1a", 0, 0, 0], ["Sc", "1b", 0, 0, 0.5], ["V", "2d", "1/3", "2/3", 0.2072], ["O", "2d", "1/3", "2/3", 0.9558], ["O", "6i", 0.1615, 0.8385, 0.2845]], "relaxed_in": "r²SCAN", "starting_structure": "a calculated one from the Alexandria database"}, "values": {"band_gap_eV": 3.99, "gap_type": "indirect", "valence_top_at": "H", "conduction_bottom_at": "A", "least_direct_gap_eV": 4.25, "least_direct_gap_at": "A", "band_gap_with_spin_orbit_eV": 3.37, "least_direct_gap_with_spin_orbit_eV": 3.62}, "ground_state": {"method": "r²SCAN", "program": "dft", "energy_above_hull_meV_per_atom": 84, "band_gap_eV": 3.04, "band_gap_with_spin_orbit_eV": 2.53, "magnetic_order": "none"}, "run_times": {"this_property": ["HSE06 single point with band energies (12 atoms, 36 k-points, bands at 4 k-points): 18 s on 16 vCPUs (AMD EPYC).", "HSE06 single point (12 atoms, 18 k-points): 8 s on 16 vCPUs (AMD EPYC).", "HSE06+SOC single point (12 atoms, 18 k-points): 26 s on 16 vCPUs (AMD EPYC).", "Together these used 14 vCPU-minutes."]}}